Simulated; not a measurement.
{"formula": "Ag2MnSiSe4", "space_group": "Pmn2_1", "property": "band gap", "method": {"name": "HSE06, without phonons or spin–orbit coupling", "program": "dft", "known_error": "In our tests on eight chalcogenides of divalent manganese, HSE06 missed the measured gap by 0.3 eV on average, and was about 1 eV too narrow in the one oxide."}, "notes": ["Whether the gap is direct is judged in the zone of the magnetic cell, which is twice as large as the crystal's primitive cell and folds its bands.", "The remaining notes are on the crystal's structure and ground state.", "r²SCAN+rVV10 can choose the wrong magnetic order, or give one to a crystal that really has none."], "structure": {"cell": {"a": 7.882, "b": 7.256, "c": 6.802}, "sites": [["Ag", "4b", 0.2633, 0.1854, 0], ["Mn", "2a", 0, 0.6453, 0.0345], ["Si", "2a", 0, 0.3249, 0.524], ["Se", "2a", 0, 0.3326, 0.1891], ["Se", "2a", 0, 0.61, 0.6617], ["Se", "4b", 0.2364, 0.1645, 0.6206]], "relaxed_in": "r²SCAN+rVV10", "starting_structure": "a calculated one from the Materials Project"}, "values": {"band_gap_eV": 2.01, "gap_type": "direct", "least_direct_gap_eV": 2.01}, "ground_state": {"method": "r²SCAN+rVV10", "program": "dft", "energy_above_hull_meV_per_atom": 25, "band_gap_eV": 1.4, "magnetic_order": "antiferromagnetic"}, "run_times": {"this_property": ["HSE06 single point with band energies (32 atoms, 8 k-points, bands at 5 k-points, spin-polarised): 2.6 min on 32 vCPUs (AMD EPYC)."]}}